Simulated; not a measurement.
{"formula": "CdSnSbP", "space_group": "Cc", "property": "piezoelectric response", "method": {"name": "r²SCAN+rVV10, from the Berry phases and stresses of strained cells, the Born charges and the vibrations at Γ, at 0 K, with the response to a field in r²SCAN", "program": "dft", "known_error": "In our tests of r²SCAN on three crystals like wurtzite, d₃₃ was 2 to 20% from the measured one, and a soft crystal's coefficients, or those whose electrons' and atoms' parts largely cancel, can be much further off."}, "notes": ["The coefficients are the independent ones of one domain, in Voigt's notation, with x along a and y in the plane of a and b. e is for a held strain, and d for a free crystal.", "The values leave out spin–orbit coupling."], "caution": "Some of these results are doubtful; see the notes after them.", "values": {"largest_longitudinal_e_C_per_m2": null, "largest_longitudinal_d_pC_per_N": null, "largest_shear_d_pC_per_N": null, "size_of_hydrostatic_d_pC_per_N": null, "largest_longitudinal_g_mV_m_per_N": null, "largest_thickness_coupling_k2_percent": null, "largest_shear_thickness_coupling_k2_percent": null, "largest_clamped_film_e31f_C_per_m2": null, "largest_harvesting_figure_GPa": null, "e_C_per_m2": null, "d_pC_per_N": null}, "structure": {"cell": {"a": 8.801, "b": 8.81, "c": 7.432, "beta": 125.24}, "sites": [["Cd", "4a", 0, 0.1485, 0], ["Sn", "4a", 0.0355, 0.3877, 0.5012], ["Sb", "4a", 0.1457, 0.121, 0.7504], ["P", "4a", 0.1446, 0.3806, 0.251]], "relaxed_in": "r²SCAN+rVV10", "starting_structure": "a calculated one from the Open Quantum Materials Database"}, "ground_state": {"method": "r²SCAN+rVV10", "program": "dft", "energy_above_hull_meV_per_atom": 20, "magnetic_order": "none"}, "notes_on_the_results": {"notes": ["The numbers that follow are only as calculated, and are too unsure to count as results. In r²SCAN+rVV10 the least direct gap is only 0.30 eV, just under our limit of 0.3 eV, below which the response to a field may not be converged.", "Piezoelectric stress coefficients, with x along a and y in the plane of a and b: e₁₁ = −0.09, e₁₂ = 0.00, e₁₃ = −0.01, e₁₅ = −0.04, e₂₄ = 0.04, e₂₆ = 0.06, e₃₁ = 0.11, e₃₂ = −0.09, e₃₃ = 0.01 and e₃₅ = 0.01 C/m².", "Elastic constants, with the atoms free and no field: C₁₁ = 91.3, C₁₂ = 28.6, C₁₃ = 44.3, C₂₂ = 91.8, C₂₃ = 44.9, C₃₃ = 74.3, C₄₄ = 34.6, C₅₅ = 34.3, C₆₆ = 16.8, C₁₅ = −0.7, C₂₅ = 1.8, C₃₅ = −0.8 and C₄₆ = −0.5 GPa.", "The longitudinal e is largest in size along (x, y, z) = (−0.99, 0.00, 0.12), at +0.09 C/m². Of that, +0.34 comes from the electrons with the atoms held, and −0.25 from the atoms' shifts, to which the vibration at 323 cm⁻¹ (84% P and 15% Sn, by kinetic energy) gives −0.17.", "A plate's most nearly longitudinal thickness vibration has a coupling k² of up to 0.1%, with the plate's normal along (x, y, z) = (−1.00, 0.00, 0.03). Along it, the static permittivity with the cell held is 16.5, and the stiffness against stretching is 91 GPa. A shear thickness vibration's k² is up to 0.1%, with the normal along b. Its motion is along (x, y, z) = (1.00, 0.00, 0.03), with an e of 0.06 C/m² in size and a stiffness at zero field of 16.8 GPa. The static permittivity along that normal is 16.5.", "In a film that its substrate holds in the plane, the transverse coefficient e₃₁,f, which is the charge on its faces for a stretch in the plane, is up to 0.14 C/m² in size, with the film's normal along (x, y, z) = (−0.43, 0.00, 0.90). With that normal, e₃₁,f is +0.14 C/m² for a stretch along (x, y, z) = (0.90, 0.00, 0.43), against −0.07 for one across that. Of the +0.14, +0.27 comes from the electrons with the atoms held, and −0.13 from the atoms' shifts, to which the vibration at 285 cm⁻¹ (85% P and 14% Cd, by kinetic energy) gives −0.16. The harvesting figure e₃₁,f²/ε is up to 0.1 GPa, with the normal along (x, y, z) = (−0.43, 0.00, 0.90), where the film's relative permittivity is 18.3.", "In size, the largest longitudinal d is 1.3 pC/N, along (x, y, z) = (−1.00, 0.00, 0.10). The largest voltage coefficient g of a plate with electrodes on its faces, which is d over the free crystal's permittivity, both along its normal, is 8.5 mV m/N, along (x, y, z) = (0.50, 0.87, −0.05). The largest shear coefficient of any cut is 3.7 pC/N in size, with the field along b, and the shear in a plane that contains the field. The hydrostatic coefficient, which is the polarisation that an equal pressure on all sides gives, is 0.6 pC/N in size.", "The electrons' and the atoms' parts largely cancel, so e and the figures that follow from it are rough.", "The remaining notes are on the crystal's structure and ground state.", "In r²SCAN+rVV10, a gap as narrow as this crystal's is often half the real one, or less."]}, "run_times": {"this_property": ["r²SCAN+rVV10 finite-difference Γ-point phonons with their ground state (8 atoms, 180 k-points): 2.9 min on 16 vCPUs (AMD EPYC).", "r²SCAN DFPT permittivity and Born charges with their ground state (8 atoms, 180 k-points, further k-points of its own for the field's response): 3.2 min on 16 vCPUs (AMD EPYC).", "r²SCAN+rVV10 single point with Berry-phase polarisation, 9 runs (8 atoms, 384 k-points): 47 to 83 s each on 16 vCPUs (AMD EPYC), summing to 9.2 min.", "Together these used 4.1 vCPU-hours."]}}